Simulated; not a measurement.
{"formula": "ZrZnAl2", "space_group": "P4/mmm", "property": "Bader charges", "method": {"name": "r²SCAN, with Bader's analysis of the density", "program": "our DFT code", "known_error": "In our tests on over 100 crystals, our DFT code's and VASP's mean charges of an element differed by 0.01 e in the median, and by about 0.3 e at most, in perchlorates, where our DFT code's match a calculation with all the electrons."}, "notes": ["A Bader charge is not an oxidation state: in a salt it's usually smaller, and in an alloy it also counts how the atoms share the space.", "Our own script averages the atoms' charges, and gives any maximum of the density on a bond between two like atoms of a non-metal or metalloid to those atoms.", "Electrons between the atoms, as in an electride, count as an atom's unless the density has a maximum there."], "values": {"mean_charges_e": {"Zr": 0.97, "Zn": -0.74, "Al": -0.11}, "mean_basin_volumes_Å3": {"Zr": 15.9, "Zn": 17.8, "Al": 16.6}}, "structure": {"cell": {"a": 4.077, "c": 4.021}, "sites": [["Zr", "1a", 0, 0, 0], ["Zn", "1c", 0.5, 0.5, 0], ["Al", "2e", 0, 0.5, 0.5]], "relaxed_in": "r²SCAN", "starting_structure": "a calculated one from the Materials Project"}, "ground_state": {"method": "r²SCAN", "program": "our DFT code", "energy_above_hull_meV_per_atom": 0, "magnetic_order": "none"}, "run_times": {"this_property": ["Our DFT code, r²SCAN single point with Bader charges (4 atoms, 3,168 k-points): 17 s on 4 vCPUs (AMD EPYC)."]}}